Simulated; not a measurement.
{"formula": "K2CeCoO4", "space_group": "I-4", "property": "refractive index and optical absorption", "method": {"name": "r²SCAN+U by independent particles, moved to HSE06's gap, without excitons, local fields, phonons or spin–orbit coupling", "program": "dft", "known_error": "We have no test on magnets, and in our tests on 54 other crystals with direct gaps over 1.2 eV, it missed the refractive index measured below the gap by 3% on average."}, "notes": ["In a magnet one shift for all transitions is crude, and those within an ion's own shell, which colour many such crystals, are missing. r²SCAN+U misplaces the f levels of Ce, so the transitions from or to them are unreliable.", "The onsets share the error of HSE06's gap. In our tests on 44 magnetic insulators of 3d metals, HSE06 missed the measured gap, mostly an edge of absorption, by 0.7 eV on average, and was usually too wide.", "The remaining notes are on the crystal's structure and ground state.", "In our tests on oxides, the gap in r²SCAN with a U missed measured ones by 0.5 eV on average, and was about as often too wide as too narrow.", "r²SCAN+U can choose the wrong magnetic order, or give one to a crystal that really has none."], "values": {"refractive_index_at_long_wavelengths": 1.89, "electronic_permittivity": 3.57, "refractive_index_at_589_nm": 1.98, "refractive_index_at_589_nm_by_polarisation": {"across c": 1.99, "along c": 1.95}, "birefringence_at_long_wavelengths": 0.04, "birefringence_at_589_nm": 0.04, "abbe_number": 9.5, "onset_of_direct_absorption_at_1_per_μm_eV": 2.9, "onset_above_band_gap_eV": 0.13, "onset_of_direct_absorption_at_10_per_μm_eV": 3.0, "direct_absorption_at_589_nm_per_μm": 0, "efficiency_of_an_ideal_solar_cell_0.5_μm_thick_by_direct_absorption_percent": 5.7}, "structure": {"cell": {"a": 6.051, "c": 7.578}, "sites": [["K", "2a", 0, 0, 0], ["K", "2c", 0, 0.5, 0.25], ["Ce", "2b", 0, 0, 0.5], ["Co", "2d", 0, 0.5, 0.75], ["O", "8g", 0.1658, 0.2546, 0.64]], "relaxed_in": "r²SCAN+U (U = 1 eV on Ce and 2.3 eV on Co)", "starting_structure": "a calculated one from the Alexandria database"}, "ground_state": {"method": "r²SCAN+U", "program": "dft", "energy_above_hull_meV_per_atom": 130, "magnetic_order": "antiferromagnetic"}, "notes_on_the_results": {"notes": ["Every transition is moved up by 1.26 eV, which makes the least direct gap 2.84 eV, as in HSE06. The band gap in HSE06 is 2.77 eV, and without phonons nothing is absorbed between the two.", "The transition across r²SCAN+U's least direct gap is forbidden or nearly so: its Kane energy 2|p|²/m is under 0.01 eV. No transition at that point up to 3.0 eV higher has a mean Kane energy of 1 eV.", "The polarisations' onsets lie close together: their spread, from where one reaches 1 per μm to where all do, is 0.01 eV.", "Up to 10 eV, the mean ε₂, smoothed by 0.1 eV, has peaks of 1.6 at 3.3 eV, 2.2 at 4.3 eV and 4.2 at 9.4 eV.", "Sunlight (AM1.5G) offers 3.3 mA/cm² above the band gap of 2.77 eV, of which a film 500 nm thick on a mirror, with no reflection at its front, absorbs 2.5 by direct transitions. With only the radiative loss of a perfect absorber with that gap, a film's efficiency would be 5.7%."]}, "run_times": {"this_property": ["HSE06 single point (16 atoms, 32 k-points, spin-polarised): 2.1 min on 16 vCPUs (Intel Xeon).", "r²SCAN+U single point with independent-particle optics, 2 runs (16 atoms, 144 k-points, spin-polarised): 43 s (1 k-point for the optics, 59 empty bands) and 14 min (90 empty bands, k·p interpolation between the k-points) on 16 vCPUs (Intel Xeon).", "Together these used 4.4 vCPU-hours."]}}